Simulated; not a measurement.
{"formula": "YNi4B", "space_group": "P6/mmm", "property": "plasma frequency and Fermi velocity", "method": {"name": "r²SCAN", "program": "The DFT code and BoltzTraP2 26.3.1", "known_error": "In our tests on 28 metals, its plasma frequencies missed the measured ones by 13% in the median and were mostly too high, most of all in the magnets Fe and FeSn, at 1.7 and 2.6 times the measured."}, "notes": ["BoltzTraP2 interpolated the bands from 320 irreducible k-points. The sums over the Fermi surface are at 300 K, without spin–orbit coupling. The plasma frequency is Drude's, unscreened. All electrons are taken to have one mean free path λ, which isn't calculated. Correlations that make electrons heavier are left out."], "structure": {"cell": {"a": 4.946, "c": 6.882}, "sites": [["Y", "1a", 0, 0, 0], ["Y", "1b", 0, 0, 0.5], ["Ni", "2c", "1/3", "2/3", 0], ["Ni", "6i", 0.5, 0, 0.2918], ["B", "2d", "1/3", "2/3", 0.5]], "relaxed_in": "r²SCAN", "starting_structure": "a calculated one from the Materials Project"}, "values": {"plasma_frequency_eV": 3.57, "rms_fermi_velocity_1e5_m_per_s": 4.05, "resistivity_times_mean_free_path_1e-16_ohm_m2": 16.4, "lowest_plasma_frequency_eV": 2.73, "highest_plasma_frequency_eV": 4.83, "resistivity_times_mean_free_path_along_best_axis_1e-16_ohm_m2": 9.38, "resistivity_times_mean_free_path_along_worst_axis_1e-16_ohm_m2": 26.3}, "ground_state": {"method": "r²SCAN", "program": "dft", "energy_above_hull_meV_per_atom": 0, "magnetic_order": "none"}, "notes_on_the_results": {"notes": ["The plasma frequency is 2.73 eV in the ab plane and 4.83 along c, with a root mean square of 3.57.", "The resistivity times λ is 26.3 × 10⁻¹⁶ Ω m² in the ab plane and 9.38 along c, with a harmonic mean of 16.4."]}, "run_times": {"this_property": ["r²SCAN single point with band energies (12 atoms, 384 k-points, bands at 56 k-points): 15 s on 4 vCPUs (AMD EPYC).", "r²SCAN single point with band energies, 4 runs (12 atoms, 384 k-points): from 8 s (bands at 126 k-points) to 16 s (bands at 320 k-points) on 16 vCPUs (AMD EPYC), summing to 49 s.", "BoltzTraP2, band interpolation and Boltzmann transport, 3 runs (12 atoms, 10 bands): from 5 s (56 irreducible k-points) to 6 s (126 irreducible k-points) on 4 vCPUs (AMD EPYC), summing to 16 s.", "Together these used 15 vCPU-minutes."]}}